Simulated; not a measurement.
{"formula": "Tm6UO12", "space_group": "R-3", "property": "point defect", "of": {"defect": "O vacancy", "site": ["O", "18f", 0.029, 0.2187, 0.3964]}, "method": {"name": "r²SCAN supercell at one k-point, searched from several starting structures in PBEsol, corrected for its size, and set against HSE06's band edges", "program": "VASP 6.6.1, with our DFT code for the band edges and the permittivity, and pydefect 0.10.1 for the correction", "known_error": "Seven anion vacancies' levels were 0.6 eV from measured ones on average; formation energies were 0.5 eV off for Schottky and Frenkel pairs, nearly all in halides, and a like calculation of neutral oxygen vacancies was 0.8 eV off."}, "notes": ["The remaining notes are on the crystal's structure and ground state.", "Tm is calculated as trivalent, with its 4f electrons held in the core, so their moment and levels are left out. Its PAW file is pslibrary's, regenerated with an added f projector that was set by agreement with VASP.", "Tm's empty 4f level may really lie below the conduction band, and narrow the gap.", "Where empty 5f levels set the gap, that in r²SCAN can be far narrower than a hybrid functional's, and we haven't tested it against measurement.", "With spin–orbit coupling a gap in r²SCAN is usually too narrow, so it needn't be nearer the real one than the gap without.", "The ground state's values with spin–orbit coupling are our DFT code's without it, plus the changes that VASP finds in r²SCAN, since our DFT code can't add it with our PAW files that hold 4f electrons in the core."], "caution": "Some of these results are doubtful; see the notes after them.", "values": {"host_band_gap_eV": 3.72, "stable_charges": [2, 1, 0], "further_charges_may_be_stable": true, "transition_levels": [{"charges": "+2/+1", "above_valence_band_eV": 2.25, "below_conduction_band_eV": 1.47}, {"charges": "+1/0", "above_valence_band_eV": null, "below_conduction_band_eV": null}], "formation_energy_with_fermi_level_at_valence_band_top_eV": {"+2": -3.94, "+1": -1.69, "0": null}, "formation_energy_with_fermi_level_in_mid_gap_eV": -0.22, "growth_for_these_energies": {"favours_the_defect": "most", "chemical_potentials_from_elements_at_0_K_eV": {"O": -3.18}, "in_equilibrium_with": ["solid Tm₂O₃ from the Materials Project", "solid TmUO₄ (structure by analogy)"]}, "opposite_growth": {"chemical_potentials_from_elements_at_0_K_eV": {"O": -1.1}, "in_equilibrium_with": ["O₂ gas at 1000 K and 1 bar"], "adds_to_formation_energy_eV": 2.08}, "unpaired_electrons": {"+2": 0, "+1": 1}, "capture_of_a_carrier": {"charge_before": 1, "captures": "hole", "zero_phonon_line_eV": 2.25, "relaxation_energy_eV": 0.73, "mean_phonon_energy_meV": 77, "huang_rhys_factor": 9.5, "classical_barrier_to_nonradiative_capture_eV": 0.8, "emission_peak_if_radiative_eV": 1.52, "emission_width_at_300_K_eV": 0.59}}, "structure": {"cell": {"a": 9.787, "c": 9.18}, "sites": [["Tm", "18f", 0.0356, 0.2499, 0.6403], ["U", "3a", 0, 0, 0], ["O", "18f", 0.029, 0.2187, 0.3964], ["O", "18f", 0.0331, 0.1976, 0.8851]], "relaxed_in": "r²SCAN", "starting_structure": "a calculated one from the Open Quantum Materials Database"}, "ground_state": {"method": "r²SCAN", "program": "our DFT code", "energy_above_hull_meV_per_atom": 0, "magnetic_order_without_4f_moments": "none"}, "notes_on_the_results": {"notes": ["Charges from +2 to 0 were calculated, in a supercell of 76 atoms whose images lie 9.8 Å apart. There, at one mean-value k-point, away from Γ, VASP relaxed six defect structures with PBEsol, and then, with r²SCAN, the best at each charge that the defect held. A relaxation stops, often at its first step in the second functional, once it is predicted to gain under 4 meV more in the first or 8 meV in the second, and that gain is counted. One that runs out of steps may have up to 50 meV left. The size correction (after Kumagai and Oba) uses a static permittivity of 13.9 to 15.1 by axis. Of two sites it is on the one that is lowest at a charge of +2, by 0.81 eV in PBEsol. Its other charges were started only there, and on another site its levels may differ.", "Aligned by the mean electrostatic potential, HSE06's valence-band top lies 0.73 eV below r²SCAN's, and its conduction-band bottom 0.88 eV above r²SCAN's, whose gap is 2.11 eV with the supercell's settings. These values leave out spin–orbit coupling, which narrows the ground state's gap by 0.18 eV. The 4f electrons of Tm are held in the core, so any band edge, level or trapping that they would bring is left out. Unless it is said below, a deep level stays put while those edges move, so its depth changes by that edge's shift.", "The level (+1/0) isn't given: a further electron may well be held like the one before it, but this method can't show how deeply. It isn't known whether the defect can turn negative.", "At a charge of +2, its 4 nearest Tm (at first 2.17 to 2.26 Å away) move by 0.2 to 0.4 Å outwards. At a charge of +1, with one unpaired electron and 86% of the atoms' spin on one U, its 4 nearest Tm (at first 2.17 to 2.26 Å away) move by 0.2 to 0.4 Å outwards.", "At a charge of +1 the defect can capture a hole from the valence-band top, which frees 2.25 eV. The atoms then move, by 1.3 amu^½ Å in mass-weighted distance, and give 0.73 eV to phonons, so the emission peaks at 1.52 eV. Of that relaxation, 0.28 eV is the correction for the cell's size, mostly for the ions' polarisation beyond it. The motion and its forces are only those within the cell. By the forces that set off that motion, the phonons' mean energy is 77 meV, and so the Huang–Rhys factor is 9.5. That makes the band 0.56 eV wide at half its height in the cold, and 0.59 eV at 300 K. The two states' parabolas cross 0.80 eV up, which is the classical barrier to capture without light. Any error in HSE06's gap passes into these energies. Stiff modes rule the phonons' mean energy, so the Huang–Rhys factor is a lower bound. The hole is taken from its band's edge, though by this method it first traps itself in this crystal, by 0.65 eV, which would lower the zero-phonon line by as much. In our tests in GaN, this method's emission peaks were 0.15 to 0.9 eV too low.", "Much of the conduction-band bottom lies on U, whose 5f levels r²SCAN misplaces, so the defect's levels are less sure than usual.", "These numbers aren't settled, and are only for information. With the Fermi level at the valence-band top, the formation energy came out at 1.87 eV or less at a charge of 0. A bound isn't a run's energy, but that of the next charge with a weakly bound carrier added.", "O₂ is taken as no richer than at 1000 K and 1 bar, and all else is at 0 K. With the Fermi level less than 1.97 eV above the valence-band top its energy is below zero, so it would form until it had pushed the Fermi level back.", "HSE06 often makes so wide a gap too narrow, by a few tenths of an eV or, in the widest, by over 2 eV, so levels may lie further from one edge or both than is given, and one just inside the true gap may be missed. The edges' error also passes into the formation energies of charged states, and of those with a shallow or localised carrier.", "The remaining notes are on the crystal's structure and ground state.", "The ground state's band edges weren't searched for again with spin–orbit coupling, so its gap with that may be too wide."]}, "run_times": {"this_property": ["Our DFT code, r²SCAN single point (19 atoms, 54 k-points): 11 s on 4 vCPUs (AMD EPYC).", "Our DFT code, HSE06 single point with band energies (19 atoms, 54 k-points, bands at 1 k-point): 93 s on 16 vCPUs (AMD EPYC).", "Our DFT code, r²SCAN single point with band energies (19 atoms, 100 k-points, bands at 4 k-points): 16 s on 4 vCPUs (AMD EPYC).", "Our DFT code, r²SCAN DFPT Γ-point phonons, permittivity and Born charges with their ground state (19 atoms, 81 k-points, 200-point k-mesh for the field's response in a reduced basis): 10 min on 16 vCPUs (AMD EPYC).", "pydefect, finite-size charge corrections, 8 runs: 2 to 3 s each on 4 vCPUs, summing to 21 s.", "Its runs, timed or not, include those on the perfect crystal, and any on an element, but not those behind its hull of competing phases."]}}